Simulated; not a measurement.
{"fragment": "H2O", "formula": "H2O", "covered_by": "CH2CHCH2*, 3 in the cell, or 2.7 a nm²", "face": "Mo(110)", "about": "Part of a network of reactions for the thermal atomic layer deposition of Mo on itself. The slab was cut from the crystal at rev-vdW-DF2's lattice (a = 3.149 Å), and is 6.7 Å thick, with its lowest 50% of atoms held. In rev-vdW-DF2's tests of this slab with Cl, CO and an adatom, a finer k-mesh than the energies' moved an energy of adsorption by up to 0.03 eV (1.5%), a wider cell (where the site was the same) by 0.02 eV (0.8%), and more held layers by 0.02 eV (0.9%), where the percentages are of those energies' mean size. ", "method": "Plane-wave PAW DFT in our DFT code. rev-vdW-DF2 made the structures and vibrations, from starts that learned potentials proposed, and r²SCAN+rVV10, optB88-vdW and RPBE are single points on those structures. optB88-vdW is close kin to rev-vdW-DF2, so their agreement shows little. RPBE has no dispersion, so it binds large fragments too weakly, to the slab and to each other. A star marks what is adsorbed. Energies are electronic, with no zero-point energy unless they say so. PET-MAD ran with D3 dispersion. The slab is Mo64, with its lowest 32 atoms held, in a cell of 1.12 nm² by 22.5 Å, with a dipole correction. Its k-mesh is 2×2 shifted for structures and 3×3 for energies, which are extrapolated from a Gaussian smearing of 0.2 eV. Each energy had a search for lower electronic states. rev-vdW-DF2's also tested for a magnet, and the other methods have spin only where it found one. In a bond or a structure the slab's atoms are marked (s) and the layer's (l), and z is from the slab's highest atom under the layer alone. Atoms count as bonded within 1.22 times the sum of their covalent radii plus 0.1 Å, and hollows of different stacking aren't told apart. Wavenumbers are with the slab held still, so by the reduced mass the stretch of a bond to one of its atoms is too low, by up to about half where that atom is much the lighter. The layer is held still too, so the stretch of a heavy atom's bond to one of its light atoms can be several times too low. The layer's copies are spectators, and whatever the equation names is added to them. Every structure has that same count, which stay whole on the slab but are arranged anew, and its energy is taken against the layer alone, as its own search arranged it, which needn't be the lowest way. What is added can squeeze the spectators into the rest of a small cell, which can cost more than on a wide face at this coverage. Only a metal atom that is added, bare or in a complex, may bond to spectators, and not if one of its ligands is their like. Any other bond to one counts as another species, and so as another step. Whether such a layer would form, or last at a process's temperature, isn't tested here.", "the_layer_alone_in_rev-vdW-DF2": {"copies_by_their_bonds": {"C to 1 Mo; C to 2 Mo; C to 3 Mo; H to 1 Mo (×2)": 2, "C to 1 Mo; C to 3 Mo (×2); H to 1 Mo (×2)": 1}}, "known_errors": ["Against 9 binding energies of H, O and small molecules on Ru, Rh and Ir, derived from measurements, the mean absolute error was 0.33 eV (29% of the mean size) in rev-vdW-DF2, 0.49 (43%) in r²SCAN+rVV10, 0.33 (29%) in optB88-vdW and 0.29 (25%) in RPBE. In rev-vdW-DF2, all of them were too strong. RPBE's error is mostly that of NH₃ and two alkanes, which it binds too weakly or not at all. In rev-vdW-DF2, 7 differences between them of over 0.2 eV (0.61 on average) were 25% off, and 100% had the right sign. So rev-vdW-DF2 missed our pass mark (0.2 eV and 25%, with differences under 50% off and 85% right in sign). Trends between faces are barely tested. No measured case had a halogen, a precursor or a large ligand, or was on Mo or a compound.", "That check is of clean faces. Among spectators only two values were checked, water's binding among O on Ru and CO's barrier to burning among O on Rh (with 0.44 of a layer, against the measured 0.5), and the mean absolute error was 0.18 eV (20% of the mean size) in rev-vdW-DF2, 0.33 (37%) in r²SCAN+rVV10, 0.18 (21%) in optB88-vdW and 0.27 (30%) in RPBE. These are too few for a pass.", "A lower arrangement may exist. A fragment that is no step's reactant has seldom had such a start.", "Of 161 random states and tops on covered faces, a search twice as long from another seed found one lower by over 0.1 eV for 29 (18%), by 1.12 eV at most, and only a higher one for 25. It found one for 1 of the 2 that had none.", "In 14 random cases with no spin in the narrower cells, VASP's r²SCAN+rVV10 gave the saddles' heights over their two ends within 0.008 eV of this program's on average (1.0% of their mean size), and 0.04 eV at worst."], "search": "The learned potential PET-MAD relaxed 72 starts, and then 32 changes to the lowest. Another learned potential relaxed the lowest again. DFT relaxed 4 of the proposed structures.", "reaction": "H2O(g) → H2O*", "its_energy_eV": {"covered": {"rev-vdW-DF2": -0.53, "r²SCAN+rVV10": -0.63, "optB88-vdW": -0.55, "RPBE": -0.08, "range": "0.55 eV, 123% of their mean size (0.10 eV without RPBE)", "signs": "agree"}, "clean": {"rev-vdW-DF2": -0.68, "r²SCAN+rVV10": -0.79, "optB88-vdW": -0.69, "RPBE": -0.29}}, "rise_from_the_clean_face_eV": {"rev-vdW-DF2": 0.15, "r²SCAN+rVV10": 0.16, "optB88-vdW": 0.14, "RPBE": 0.21, "range": "0.07 eV, 42% of their mean size (0.02 eV without RPBE)", "signs": "agree"}, "in_rev-vdW-DF2": {"bonded": "O to 1 Mo", "bonded_on_the_clean_face": "O to 1 Mo", "bonds_to_the_slab_Å": {"O1–Mo(s)": [2.39]}, "own_bonds_Å": {"O1–H2": 0.99, "O1–H3": 0.98}, "bader_charge_e": -0.07, "bader_charges_e": {"O1": -1.14, "H2": 0.53, "H3": 0.55}, "work_function_eV": {"the_layer_alone": 3.64, "with_it": 3.52}, "wavenumbers_cm-1": "88 109 167 214 468 508 1516 3282 3585", "to_the_nearest_spectators_Å": ["H3–H(l) 2.30", "H2–H(l) 2.64", "H2–H(l) 2.97"], "structure_Å": "O1 0.00 0.00 2.32; H2 -0.82 0.55 2.21; H3 0.69 0.65 2.56; Mo(s) 0.19 -0.16 -0.05; H(l) 2.37 2.14 2.06; H(l) -2.86 -1.12 2.25; H(l) -0.41 3.49 2.30"}, "run_times": ["a search for a fragment's layers with the learned potential PET-MAD (128 atoms): 2,305 s on 16 vCPUs (AMD EPYC).", "anneals by molecular dynamics, and relaxations with a learned potential, and not DFT (88 atoms): 115 s on one shared H100.", "relaxations with a learned potential, and not DFT, 2 runs (88 to 91 atoms): 1 to 2 s each on one shared H100.", "rev-vdW-DF2 relaxation of a slab in our DFT code, 8 runs (88 to 91 atoms): 65 to 852 s each on 16 vCPUs (AMD EPYC, Intel Xeon).", "rev-vdW-DF2 single point on a slab in our DFT code, with a search for lower electronic states, 4 runs (88 to 91 atoms): 32 to 948 s each on 16 vCPUs (AMD EPYC, Intel Xeon).", "a search for a fragment's poses with the learned potential PET-MAD (67 atoms): 46 s on 16 vCPUs (AMD EPYC).", "a search for a fragment's poses among spectators with the learned potential PET-MAD (91 atoms): 370 s on 16 vCPUs (Intel Xeon).", "r²SCAN+rVV10 single point on a slab in our DFT code, with a search for lower electronic states, 2 runs (88 to 91 atoms): 117 to 314 s each on 16 vCPUs (AMD EPYC).", "optB88-vdW single point on a slab in our DFT code, with a search for lower electronic states, 2 runs (88 to 91 atoms): 44 to 127 s each on 16 vCPUs (AMD EPYC, Intel Xeon).", "RPBE single point on a slab in our DFT code, with a search for lower electronic states, 2 runs (88 to 91 atoms): 41 to 108 s each on 16 vCPUs (AMD EPYC, Intel Xeon).", "rev-vdW-DF2 force constants of an adsorbate by finite differences in our DFT code (91 atoms): 514 s on 16 vCPUs (AMD EPYC)."]}